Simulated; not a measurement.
{"formula": "CuRhF5", "space_group": "C2/c", "property": "lattice thermal conductivity", "of": {"temperature_K": 300}, "method": {"name": "harmonic phonons by finite displacements in r²SCAN+rVV10", "program": "Our DFT code for the forces and phonopy 4.13 for the interpolation, with our own scripts for the force constants and sums", "known_error": "In our tests of r²SCAN, 11 of 136 crystals with a measured structure had an imaginary mode, and in 7 crystals whose lowest mode was at 20i to 73i cm⁻¹, VASP's lay within 9 cm⁻¹ of it."}, "notes": ["Its magnetic state has less symmetry than its space group, as has any distortion that comes with it, which can split modes, and where it makes two kinds of one named point, the softer is listed.", "The remaining notes are on the crystal's structure and ground state.", "Without a U, the gap in r²SCAN+rVV10 of a compound with moments on an open d shell can be several times too narrow.", "r²SCAN+rVV10 can choose the wrong magnetic order, or give one to a crystal that really has none."], "caution": "Some of these results are doubtful; see the notes after them.", "structure": {"cell": {"a": 5.662, "b": 8.948, "c": 7.121, "beta": 105.27}, "sites": [["Cu", "4e", 0, 0.4633, 0.25], ["Rh", "4a", 0, 0, 0], ["F", "4e", 0, 0.0952, 0.25], ["F", "8f", 0.1728, 0.4035, 0.952], ["F", "8f", 0.2204, 0.1583, 0.6419]], "relaxed_in": "r²SCAN+rVV10", "starting_structure": "a calculated one from the Alexandria database"}, "values": {"conductivity_W_per_m_K": null}, "ground_state": {"method": "r²SCAN+rVV10", "program": "our DFT code", "energy_above_hull_meV_per_atom": 135, "magnetic_order": "antiferromagnetic", "kind_of_order_is_decided_in_this_method": false}, "notes_on_the_results": {"notes": ["No conductivity was calculated, since the Boltzmann equation needs every phonon to be real.", "There are imaginary modes at 4 of the 8 wavevectors that were calculated. The lowest calculated mode is 63i cm⁻¹ at Γ. It has 74% of its kinetic energy on Cu, 15% on F and 11% on Rh. Cu moves furthest. So the crystal would distort at 0 K, unless zero-point motion prevents it. Heat can make such a structure stable, which harmonic phonons can't show.", "The remaining notes are on the crystal's structure and ground state.", "The magnetic order is undecided, since the lowest states are too close to rank with confidence.", "The gap depends on the order: in r²SCAN+rVV10 and on the same k-points, another state, with a net moment of 1.0 μB per formula unit, has a gap that is 0.05 eV narrower."]}, "run_times": {"this_property": ["Our DFT code, r²SCAN+rVV10 single point, 207 runs (spin-polarised): from 67 s (28 atoms, 192 k-points) to 11 min (56 atoms, 96 k-points) on 16 vCPUs, summing to 14 h.", "Our DFT code, PBEsol+U single point, 3 runs (28 atoms, spin-polarised): from 11 s (32 k-points) to 72 s (128 k-points) on 16 vCPUs, summing to 96 s.", "Our DFT code, PBEsol+U search for the lowest filling of the orbitals (28 atoms, 8 k-points, spin-polarised, light settings): 2.9 min on 4 vCPUs (Intel Xeon).", "Our DFT code, PBEsol+U relaxation, 3 runs (28 atoms, spin-polarised): from 46 s (60 k-points, 2 steps) to 5.0 min (60 k-points, 22 steps) on 16 vCPUs (Intel Xeon), summing to 6.7 min.", "Our DFT code, PBEsol+U single point with band energies, 2 runs (28 atoms, 105 k-points, spin-polarised): 63 s (bands at 7 k-points) and 81 s (bands at 166 k-points) on 16 vCPUs.", "Our DFT code, PBEsol+U DFPT permittivity and Born charges with their ground state (28 atoms, 105 k-points, further k-points of its own for the field's response, spin-polarised): 7.9 min on 16 vCPUs (Intel Xeon).", "phonopy, phonon spectrum and thermal properties from given force constants (14 atoms): 8 s on 4 vCPUs (AMD EPYC).", "phonopy, phonon density of states from given force constants (14 atoms): 4 s on 4 vCPUs (AMD EPYC).", "Together these used 230 vCPU-hours."]}}